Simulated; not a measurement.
{"formula": "HfCo2RuB", "space_group": "P4/mmm", "property": "orbital make-up of the electronic states", "method": {"name": "r²SCAN, with Löwdin's projections of the states", "program": "our DFT code", "known_error": "In our tests on 61 crystals, our DFT code and VASP agreed within 0.05 eV on a centre and 1 point on a share nine times in ten, but another choice of orbitals often changes a share by 10 to 60% of itself, and typically moves a centre by 0.1 eV, or by 0.3 for an early metal's d and 0.7 for a metal's p."}, "notes": ["Our DFT code projects the states on free atoms' orbitals, made orthogonal by Löwdin's method, and our own script averages over energy, so counts and shares are approximate.", "A shell's centre is the mean energy of the middle 80% of its filled states, over all its element's atoms, and its marks are the means around their 10% and 90% points. Its count includes its share of the bonds, so a formally empty shell has one too.", "Energies are from the Fermi level, and states are counted down to −12 eV, or −17 for Hf 5d and B 2p. A shell may have gaps between its marks, so its centre is a mean and needn't be a level. Weight in a distant band can pull a mark far out, and the centre too.", "Densities of states are of both spins, and are converged to about 5%, except beside narrow peaks and in dips. Those at the Fermi level are averaged over about 0.1 eV, so beside a steep edge they take in its tail.", "The rest of the states lies in shells that aren't named, such as most elements' outer s, or in no orbital, as between the atoms. Most metals' empty p shells aren't projected on, so their neighbours' counts and shares take in part of that weight.", "These states are calculated without spin–orbit coupling, which would split Hf 5d.", "The remaining notes are on the crystal's structure and ground state.", "r²SCAN puts the magnetic metals Cr, Fe and Co too low in energy beside many of their compounds, so one that has been made can seem unstable, most of all where that element is among its competing phases.", "r²SCAN can give a metal moments that are too large, or that the real one lacks, and can choose the wrong order."], "caution": "The crystal's structure or ground state is in some doubt; see the notes after the results.", "structure": {"cell": {"a": 3.884, "c": 4.051}, "sites": [["Hf", "1a", 0, 0, 0], ["Co", "2e", 0, 0.5, 0.5], ["Ru", "1c", 0.5, 0.5, 0], ["B", "1d", 0.5, 0.5, 0.5]], "relaxed_in": "r²SCAN", "starting_structure": "a calculated one from the Alexandria database"}, "values": {"filled_shells": {"Hf 5d": {"electrons_per_atom": 2.8, "centre_eV": -3.15, "lower_mark_eV": -5.7, "upper_mark_eV": -1.4}, "Co 3d": {"electrons_per_atom": 7.9, "centre_eV": -2.33, "lower_mark_eV": -4.5, "upper_mark_eV": -0.9}, "Ru 4d": {"electrons_per_atom": 7.4, "centre_eV": -3.29, "lower_mark_eV": -5.8, "upper_mark_eV": -1.2}, "B 2p": {"electrons_per_atom": 2.7, "centre_eV": -4.82, "lower_mark_eV": -6.6, "upper_mark_eV": -2.1}}, "states_at_the_fermi_level_per_eV_per_atom": 0.37, "mean_states_per_eV_per_atom_in_ranges_from_the_fermi_level": {"−1.5 to 0 eV": 0.84, "−0.3 to 0 eV": 0.28, "0 to 0.3 eV": 0.43, "0 to 1.5 eV": 0.58}, "shares_at_the_fermi_level_percent": {"Co 3d": 65, "Ru 4d": 23, "Hf 5d": 3, "B 2p": 2, "the rest": 7}, "states_at_the_fermi_level_per_eV_per_atom_of_its_element": {"Hf 5d": 0.065, "Co 3d": 0.61, "Ru 4d": 0.43, "B 2p": 0.039}}, "ground_state": {"method": "r²SCAN", "program": "our DFT code", "energy_above_hull_meV_per_atom": 117, "magnetic_order": "antiferromagnetic", "kind_of_order_is_decided_in_this_method": false}, "notes_on_the_results": {"notes": ["Within 1.5 eV of the Fermi level the density of states, per eV and atom and averaged over about 0.1 eV, is highest (1.92) at −1.15 eV. Within 1.5 eV of the Fermi level it is lowest (0.25) at −0.35 eV.", "The remaining notes are on the crystal's structure and ground state.", "The magnetic order is undecided, since the lowest states are too close to rank with confidence."]}, "run_times": {"this_property": ["Our DFT code, r²SCAN single point with density of states (10 atoms, 405 k-points, 2,312-point k-mesh for the density of states, spin-polarised): 26 s on 16 vCPUs (Intel Xeon)."]}}